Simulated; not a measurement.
{"formula": "Na4UO2(CO3)3", "space_group": "Cc", "property": "effective masses", "method": {"name": "r²SCAN without spin–orbit coupling or phonons, as the bare bands' conductivity masses, averaged over each edge's carriers at 300 K", "program": "The DFT code and BoltzTraP2 26.3.1"}, "notes": ["A carrier's mass is the harmonic mean over directions.", "The distance to the next band is the least at one k-point, among the states within 0.1 eV of the edge.", "A density-of-states mass gives the effective density of states at 300 K, and can lie under the conductivity mass where a band isn't parabolic.", "Values are capped at 50 mₑ. A heavier mass is only rough, and the interpolation's noise can make it far too light.", "In reality an actinide's 5f bands are much changed by spin–orbit coupling and by correlation, which are left out, so the figures for any edge that is made of them are only a rough guide.", "Coordinates of k are in the reciprocal axes of the conventional cell.", "The remaining notes are on the crystal's structure and ground state.", "Where empty 5f levels set the gap, that in r²SCAN can be far narrower than a hybrid functional's, and we haven't tested it against measurement.", "With spin–orbit coupling a gap in r²SCAN is usually too narrow, so it needn't be nearer the real one than the gap without."], "caution": "Some of these results are doubtful; see the notes after them.", "values": {"electron_mass_mₑ": "over 50", "electron_masses_by_direction_mₑ": {"at 7° from [10−1]": "over 50", "along b": "over 50", "at 27° from the normal to the ab plane": "over 50"}, "electron_density_of_states_mass_mₑ": "over 50", "conduction_bottom_at": "zone-boundary point k = (0.5, 0.5, −0.5)", "distance_to_the_next_conduction_band_eV": 0.0, "hole_mass_mₑ": 49, "hole_masses_by_direction_mₑ": {"along b": 30, "along a": 40, "along c": "over 50"}, "hole_density_of_states_mass_mₑ": 27, "effective_density_of_valence_states_at_300_K_per_cm3": 3.6e+21, "valence_top_at": "Γ", "distance_to_the_next_valence_band_eV": 0.0}, "structure": {"cell": {"a": 9.26, "b": 16.042, "c": 6.42, "beta": 92.13}, "sites": [["Na", "4a", 0, 0.0039, 0], ["Na", "4a", 0.0886, 0.2186, 0.7919], ["Na", "4a", 0.1312, 0.4364, 0.7944], ["Na", "4a", 0.285, 0.1518, 0.2121], ["U", "4a", 0.0022, 0.3338, 0.2567], ["C", "4a", 0.2942, 0.036, 0.7953], ["C", "4a", 0.3011, 0.3729, 0.2201], ["C", "4a", 0.41, 0.3357, 0.7376], ["O", "4a", 0.0418, 0.1878, 0.2004], ["O", "4a", 0.1981, 0.4283, 0.1948], ["O", "4a", 0.2, 0.0199, 0.2931], ["O", "4a", 0.2548, 0.2973, 0.243], ["O", "4a", 0.2646, 0.1145, 0.8297], ["O", "4a", 0.3239, 0.2748, 0.7812], ["O", "4a", 0.3717, 0.4105, 0.7323], ["O", "4a", 0.4323, 0.3918, 0.2236], ["O", "4a", 0.4293, 0.0218, 0.7613], ["O", "4a", 0.4738, 0.1639, 0.473], ["O", "4a", 0.5304, 0.1679, 0.0407]], "relaxed_in": "r²SCAN", "starting_structure": "a measured one from the Crystallography Open Database"}, "ground_state": {"method": "r²SCAN", "program": "dft", "energy_above_hull_meV_per_atom": 0, "magnetic_order": "none"}, "notes_on_the_results": {"notes": ["The conduction band comes within 0.02 eV of its bottom at Γ too.", "Electrons, whose edge lies at the zone-boundary point k = (0.5, 0.5, −0.5): 6400 mₑ at 7° from [10−1], 18000 along b and 42000 at 27° from the normal to the ab plane, with a harmonic mean of 13000. Their band comes within 0.02 eV of that edge at Γ, where the gap counts as direct. Their density-of-states mass, with all bands and valleys, is 60 mₑ. At the edge's own wavevector, the next band lies 0.01 eV higher. Among the states within 0.1 eV of the edge, that vertical distance falls to zero.", "Holes, whose edge lies at Γ: 30.1 mₑ along b, 40.2 along a and 320 along c, with a harmonic mean of 49.0. Their density-of-states mass, with all bands and valleys, is 27.5 mₑ. At the edge's own wavevector, the next band lies 0.04 eV lower. Among the states within 0.1 eV of the edge, that vertical distance falls to zero.", "With spin–orbit coupling the valence top is at a point near k = (0, 0.17, 0), so the holes' masses may differ from these.", "A check of the slopes at some points suggests that the interpolation makes the holes about 12% too heavy."], "on_the_method": {"known_error": "We have no test on bands as narrow as its electrons' and holes', whose masses depend strongly on the functional, and whose real carriers often hop as small polarons."}}, "run_times": {"this_property": ["r²SCAN single point with band energies, 5 runs (38 atoms, 24 k-points): from 26 s (bands at 39 k-points) to 2.5 min (bands at 320 k-points) on 16 vCPUs, summing to 6.5 min.", "BoltzTraP2, band interpolation and Boltzmann transport (38 atoms, 14 bands, 102 irreducible k-points): 5 s on 4 vCPUs (Intel Xeon).", "Together these used 1.7 vCPU-hours."]}}